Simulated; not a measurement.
{"formula": "ZnBeTe2", "space_group": "Pmn2_1", "property": "point defect", "of": {"defect": "Zn on Be's site"}, "method": {"name": "r²SCAN+rVV10 supercell at one k-point, searched from several starting structures in PBEsol, corrected for its size, and set against HSE06's band edges", "program": "VASP 6.6.1, with our DFT code for the band edges and the permittivity, and pydefect 0.10.1 for the correction"}, "notes": ["Charges from +2 to −2 were calculated, in a supercell of 48 atoms whose images lie 10.2 Å apart. There, at one mean-value k-point, away from Γ, VASP relaxed 15 defect structures with PBEsol, and then, with r²SCAN+rVV10, the best at each charge that the defect held. A relaxation stops, often at its first step in the second functional, once it is predicted to gain under 4 meV more in the first or 8 meV in the second, and that gain is counted. One that runs out of steps may have up to 50 meV left. The size correction (after Kumagai and Oba) uses a static permittivity of 9.2 to 9.4 by axis.", "An electron that might trap itself beside it wasn't sought. Only the nearest neighbours are listed, so longer bonds may be left out. HSE06 often makes so wide a gap too narrow, by a few tenths of an eV or, in the widest, by over 2 eV, so levels may lie further from one edge or both than is given, and one just inside the true gap may be missed. The edges' error also passes into the formation energies of charged states, and of those with a shallow or localised carrier.", "The remaining notes are on the crystal's structure and ground state.", "The gap in r²SCAN+rVV10 is typically 20 to 30% too narrow, by our tests.", "With spin–orbit coupling a gap in r²SCAN+rVV10 is usually too narrow, so it needn't be nearer the real one than the gap without."], "values": {"host_band_gap_eV": 2.63, "stable_charges": [0], "transition_levels": [], "formation_energy_with_fermi_level_at_valence_band_top_eV": {"0": 0.04}, "formation_energy_with_fermi_level_in_mid_gap_eV": 0.04, "growth_for_these_energies": {"favours_the_defect": "most", "chemical_potentials_from_elements_at_0_K_eV": {"Zn": -0.15, "Be": 0.0}, "in_equilibrium_with": ["the phases into which the crystal would decompose, in its place", "solid BeTe from the Materials Project", "solid ZnTe from the Materials Project"]}}, "structure": {"cell": {"a": 4.134, "b": 8.298, "c": 5.859}, "sites": [["Zn", "2a", 0, 0.1342, 0], ["Be", "2a", 0, 0.6169, 0.0014], ["Te", "2a", 0, 0.3887, 0.2672], ["Te", "2a", 0, 0.8625, 0.229]], "relaxed_in": "r²SCAN+rVV10", "starting_structure": "a calculated one from the Alexandria database"}, "ground_state": {"method": "r²SCAN+rVV10", "program": "our DFT code", "energy_above_hull_meV_per_atom": 13, "magnetic_order": "none"}, "notes_on_the_results": {"notes": ["Aligned by the mean electrostatic potential, HSE06's valence-band top lies 0.27 eV below r²SCAN+rVV10's, and its conduction-band bottom 0.17 eV above r²SCAN+rVV10's, whose gap is 2.19 eV with the supercell's settings. These values leave out spin–orbit coupling, which narrows the ground state's gap by 0.25 eV. Unless it is said below, a deep level stays put while those edges move, so its depth changes by that edge's shift.", "The defect is neutral at every Fermi level, with no level in the gap.", "At a charge of 0, it has 4 Te at 2.61 Å, where Be had 4 Te at 2.44 to 2.48 Å.", "These energies put the crystal 13 meV per atom above its competing phases of other formulas, which is within the functional's error, so it is taken as level with them, which narrows the chemical potentials' range or fixes them."], "on_the_method": {"known_error": "This sort of defect wasn't checked systematically, but donors' levels deeper than 0.1 eV were 0.4 eV from measured ones on average, and anion vacancies' 0.6 eV; formation energies were 0.5 eV off for Schottky and Frenkel pairs, nearly all in halides, and a like calculation of neutral oxygen vacancies was 0.8 eV off."}}, "run_times": {"this_property": ["Our DFT code, r²SCAN single point, 2 runs (8 atoms): 7 s (48 k-points) and 15 s (210 k-points) on 4 vCPUs (AMD EPYC).", "Our DFT code, r²SCAN single point with band energies, 2 runs (8 atoms, 48 k-points): 13 s (bands at 18 k-points) and 26 s (bands at 87 k-points) on 4 vCPUs (AMD EPYC).", "Our DFT code, HSE06 single point with band energies (8 atoms, 64 k-points, bands at 1 k-point): 46 s on 16 vCPUs (Intel Xeon).", "Our DFT code, r²SCAN single point with band energies (8 atoms, 108 k-points, bands at 4 k-points): 11 s on 4 vCPUs (Intel Xeon).", "Our DFT code, r²SCAN DFPT Γ-point phonons, permittivity and Born charges with their ground state (8 atoms, 80 k-points, 350-point k-mesh for the density and further k-points of its own for the field's response): 74 s on 16 vCPUs (Intel Xeon).", "pydefect, finite-size charge corrections, 12 runs: 1 to 3 s each on 4 vCPUs (AMD EPYC), summing to 25 s.", "Its runs, timed or not, include those on the perfect crystal, and any on an element, but not those behind its hull of competing phases."]}}